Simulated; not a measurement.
{"formula": "Cs3Ge2I4Br3", "space_group": "Immm", "property": "orbital make-up of the electronic states", "method": {"name": "r²SCAN+rVV10, with Löwdin's projections of the states", "program": "our DFT code", "known_error": "In our tests on 61 crystals, our DFT code and VASP agreed within 0.05 eV on a centre and 1 point on a share nine times in ten, but another choice of orbitals often changes a share by 10 to 60% of itself, and typically moves a centre by 0.1 eV, or by 0.3 for an early metal's d and 0.7 for a metal's p."}, "notes": ["Our DFT code projects the states on free atoms' orbitals, made orthogonal by Löwdin's method, and our own script averages over energy, so counts and shares are approximate.", "A shell's centre is the mean energy of the middle 80% of its filled states, over all its element's atoms, and its marks are the means around their 10% and 90% points. Its count includes its share of the bonds, so a formally empty shell has one too.", "Energies are from the valence-band top, and states are counted down to −17 eV. A shell may have gaps between its marks, so its centre is a mean and needn't be a level. Weight in a distant band can pull a mark far out, and the centre too.", "The shares of the highest filled and the lowest empty state are means over any states that are degenerate with them. Those within 0.3 eV can differ, since a flatter band nearby can outweigh that state.", "The rest of the states lies in shells that aren't named, such as most elements' outer s, or in no orbital, as between the atoms. Most metals' empty p shells aren't projected on, so their neighbours' counts and shares take in part of that weight.", "The empty d shell of Cs isn't projected on, so the other atoms' shares take in part of that weight.", "These states are calculated without spin–orbit coupling, which would split Br 4p, Cs 5p and I 5p."], "caution": "The crystal's structure or ground state is in some doubt; see the notes after the results.", "values": {"filled_shells": {"Cs 5p": {"electrons_per_atom": 6.0, "centre_eV": -8.42, "lower_mark_eV": -8.5, "upper_mark_eV": -8.3}, "Ge 4s": {"electrons_per_atom": 1.9, "centre_eV": -7.21, "lower_mark_eV": -10.5, "upper_mark_eV": -1.2}, "Ge 4p": {"electrons_per_atom": 1.8, "centre_eV": null, "lower_mark_eV": null, "upper_mark_eV": -2.2}, "I 5p": {"electrons_per_atom": 5.4, "centre_eV": -2.32, "lower_mark_eV": -4.2, "upper_mark_eV": -1.6}, "Br 4p": {"electrons_per_atom": 5.5, "centre_eV": -2.86, "lower_mark_eV": -4.8, "upper_mark_eV": -1.8}}, "shares_within_0.3_eV_of_the_valence_band_top_percent": {"I 5p": 40, "Ge 4s": 30, "Br 4p": 20, "Ge 4p": 7, "the rest": 3}, "shares_within_0.3_eV_of_the_conduction_band_bottom_percent": {"Ge 4p": 80, "I 5p": 3, "Br 4p": 2, "the rest": 15}, "shares_of_the_highest_filled_state_percent": {"I 5p": 41, "Ge 4s": 33, "Br 4p": 23, "Ge 4p": 1, "the rest": 2}, "shares_of_the_lowest_empty_state_percent": {"Ge 4p": 82, "I 5p": 2, "the rest": 15}}, "structure": {"cell": {"a": 5.54, "b": 5.829, "c": 29.884}, "sites": [["Cs", "2a", 0, 0, 0], ["Cs", "4i", 0, 0, 0.1786], ["Ge", "4i", 0, 0, 0.4059], ["I", "4i", 0, 0, 0.3062], ["I", "4j", 0.5, 0, 0.0906], ["Br", "2c", 0.5, 0.5, 0], ["Br", "4j", 0.5, 0, 0.4075]], "relaxed_in": "r²SCAN+rVV10", "starting_structure": "a calculated one from the Alexandria database"}, "ground_state": {"method": "r²SCAN+rVV10", "program": "our DFT code", "energy_above_hull_meV_per_atom": 16, "magnetic_order": "none"}, "notes_on_the_results": {"notes": ["Part of Ge 4p lies far down, among the s bands, which pull its lower mark down to −13.5 eV, and can pull its centre too, which comes out at −4.89 eV, so neither is given as a value.", "The highest energy at which Cs 5p holds most of the states is −8.21 eV, with no empty range between that and the next filled states.", "The remaining notes are on the crystal's structure and ground state.", "The crystal's relaxation began in space group Imm2 with 12 atoms in the primitive cell, and ended within 0.03 Å of the higher symmetry of space group Immm.", "At its size, the gap in r²SCAN+rVV10 is typically 20 to 40% too narrow, by our tests, and can be under half the real one."]}, "run_times": {"this_property": ["Our DFT code, r²SCAN+rVV10 single point with density of states (12 atoms, 5×5×5 k-mesh, 10×10×10 k-mesh for the density of states): 2.8 min on 16 vCPUs (Intel Xeon)."]}}